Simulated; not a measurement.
{"step": "AlHI2* → AlHI* + I*", "face": "η₂-CuAl(001)", "about": "Part of a network of reactions for the thermal atomic layer deposition of CuAl on itself. The slab was cut from the crystal at rev-vdW-DF2's lattice (a = 12.064, b = 4.085, c = 6.914 Å), and is 11.3 Å thick, with its lowest 70% of atoms held and Al and Cu outermost. That cell is monoclinic, with β = 124.9°. In rev-vdW-DF2 it had the lowest surface energy of 43 endings of 6 low-index faces that aren't polar, each in its smallest cell, at chemical potentials midway between those of the film's equilibria with its two neighbouring solids. In rev-vdW-DF2's tests of this slab with Cl, CO and an adatom, a finer k-mesh than the energies' moved an energy of adsorption by up to 0.02 eV (1.6%), a wider cell (where the site was the same) by 0.01 eV (1.1%), and more held layers by 0.05 eV (3.6%), where the percentages are of those energies' mean size. The film is taken to be this form of the crystal, though it may grow in another, or be amorphous.", "method": "Plane-wave PAW DFT in our DFT code. rev-vdW-DF2 made the structures and vibrations, from starts that learned potentials proposed, and r²SCAN+rVV10, optB88-vdW and RPBE are single points on those structures. optB88-vdW is close kin to rev-vdW-DF2, so their agreement shows little, and RPBE has no dispersion, so it binds large fragments too weakly. A star marks what is adsorbed. Each fragment is alone in its cell on a clean face, where a film that grows is crowded and rough. Energies are electronic, with no zero-point energy unless they say so. The slab is Al60Cu55, with its lowest 80 atoms held, in a cell of 1.23 nm² by 27.5 Å, with a dipole correction. Its k-mesh is 2×2 shifted for structures and 3×3 shifted for energies, which are extrapolated from a Gaussian smearing of 0.2 eV. Each energy had a search for lower electronic states. rev-vdW-DF2's also tested for a magnet, and the other methods have spin only where it found one. Wavenumbers are with the slab held still, so by the reduced mass the stretch of a bond to one of its atoms is too low, by up to about half where that atom is much the lighter. Reactants and products are each at their lowest found, and apart, from runs that aren't among those timed here. Free molecules and solids were relaxed in rev-vdW-DF2 too, in cells and meshes of their own, and each method has one cutoff for them and the slab. Atoms count as bonded within 1.22 times the sum of their covalent radii plus 0.1 Å, and hollows of different stacking aren't told apart.", "search": "The learned potential PET-MAD began 18 scans and 40 guesses with the bonds half made, and refined the lowest, which it also tried at 24 other places. Another learned potential climbed from 32 copies of the lowest tops. DFT tried 3 of the lowest paths, and a lower one may exist. Moves between sites and conformers are taken to be faster than the step. One calculator jumped between all these structures, which is the likely cause of any warning on its trajectory's energy.", "known_errors": ["Against 15 barriers of small molecules on Ru, Rh, Ir and NiAl, derived from measurements (three are those of functionals that match molecular beams, one of them RPBE), the mean absolute error was 0.41 eV (46% of the mean size) in rev-vdW-DF2, 0.50 (55%) in r²SCAN+rVV10, 0.35 (39%) in optB88-vdW and 0.16 (18%) in RPBE. On average rev-vdW-DF2 put the 7 from the gas 0.56 eV (77%) too low, the 5 splittings on the surface 0.29 eV (31%) too low and the 3 recombinations 0.28 eV (22%) too high. In rev-vdW-DF2, 29 differences between them of over 0.2 eV (0.87 on average) were 58% off, and 86% had the right sign. So rev-vdW-DF2 missed our pass mark (0.2 eV and 25%, with differences under 50% off and 85% right in sign). RPBE met it. Trends between faces are barely tested. No measured case had a halogen, a precursor or a large ligand, or was on Mo or a silicide.", "In all 26 whole reactions that were checked against tabulated enthalpies (of metal halides, carbonyls and RuO₄), all four methods put the way from the gaseous precursor to the film too far uphill, by a mean 1.6 to 1.9 eV a molecule (47% to 57% of the mean size). Their spread doesn't show this error, and how it's shared among the steps is unknown.", "A random 162 steps were searched again on PET-MAD alone, about three times as hard and from another seed. In rev-vdW-DF2 its top was over 0.1 eV lower (about 14% of a typical barrier) in 24, and that much higher in 11. Only 10 of the lower ones were converged saddles that lead to the products, and those were at most 0.5 eV lower.", "As a test of the program alone, VASP made r²SCAN+rVV10 single points on the same structures for 1099 steps of smaller fragments without spin. Its barriers differed from our DFT code's by a mean 0.004 eV (0.6% of their mean size), and by at most 0.03."], "outcome": "The top is a saddle that was converged on DFT's forces, with a negative curvature along its mode. DFT relaxations from its two sides gave the structures before and after it. Those could stop at 0.05 eV/Å, so either may be a shelf and no true minimum.", "top_above_the_reactants_eV": {"rev-vdW-DF2": 0.12, "r²SCAN+rVV10": 0.23, "optB88-vdW": 0.09, "RPBE": 0.27, "range": "0.18 eV, 101% of their mean size (0.14 eV without RPBE)"}, "top_above_the_free_molecule_eV": {"rev-vdW-DF2": -2.18, "r²SCAN+rVV10": -2.22, "optB88-vdW": -2.27, "RPBE": -1.23, "range": "1.04 eV, 53% of their mean size (0.09 eV without RPBE)", "signs": "agree"}, "reaction_energy_eV": {"rev-vdW-DF2": -0.15, "r²SCAN+rVV10": -0.1, "optB88-vdW": -0.15, "RPBE": -0.02, "range": "0.13 eV, 124% of their mean size (0.05 eV without RPBE)", "signs": "too near zero to tell"}, "rates": {"about": "By transition-state theory, at kT/h over the highest in free energy of the top and the two sides, with no tunnelling, diffusion or count of equivalent paths. Where two fragments meet, a constant is per site, and is to be multiplied by both coverages. The adsorbate's atoms vibrate harmonically on a rigid slab, with imaginary modes and those under 50 cm⁻¹ raised to that, which understates the entropy of what is loosely bound.", "°C": [200, 300, 400], "forward": {"rev-vdW-DF2_zero_point_change_to_the_top_eV": -0.01, "rev-vdW-DF2_prefactor_over_the_top_at_300_°C_per_s": "4.4e+12", "log10_rate_constant_per_s": {"rev-vdW-DF2": [11.5, 11.7, 11.9], "r²SCAN+rVV10": [10.2, 10.7, 11.0], "optB88-vdW": [11.7, 11.9, 12.0], "RPBE": [9.8, 10.4, 10.7], "range": [1.9, 1.5, 1.3], "range_without_RPBE": [1.5, 1.2, 1.0]}}, "backward": {"rev-vdW-DF2_zero_point_change_to_the_top_eV": 0.0, "rev-vdW-DF2_prefactor_over_the_top_at_300_°C_per_s": "3.4e+12", "log10_rate_constant_per_s": {"rev-vdW-DF2": [9.6, 10.1, 10.5], "r²SCAN+rVV10": [9.0, 9.6, 10.0], "optB88-vdW": [9.9, 10.4, 10.7], "RPBE": [9.4, 9.9, 10.3], "range": [0.9, 0.8, 0.7], "range_without_RPBE": [0.9, 0.8, 0.7]}}, "from_the_gas": {"about": "Of an ideal gas that is trapped at every collision, and then either leaves or takes this step, on 15 sites a nm².", "collisions_per_site_and_s_at_10_Pa": [4800.0, 4400.0, 4000.0], "log10_chance_per_collision": {"rev-vdW-DF2": [0.0, 0.0, 0.0], "r²SCAN+rVV10": [0.0, 0.0, 0.0], "optB88-vdW": [0.0, 0.0, 0.0], "RPBE": [0.0, 0.0, 0.0], "range": [0.0, 0.0, 0.0], "range_without_RPBE": [0.0, 0.0, 0.0]}}}, "in_rev-vdW-DF2": {"apart": {"AlHI2*": "Al to 1 Al and 1 Cu; H to 1 Al; I to 1 Al", "AlHI*": "Al to 3 Al and 2 Cu; H to 1 Al; I to 1 Al", "I*": "I to 2 Al"}, "along_the_path": {"before": {"eV_against_the_top_on_the_structures_mesh": -0.03, "parting_Al1–I4_Å": 2.87, "bonded": "Al to 2 Al; H to 1 Al; I to 1 Al (×2)"}, "top": {"eV_against_the_top_on_the_structures_mesh": 0.0, "parting_Al1–I4_Å": 3.36, "bonded": "Al to 2 Al and 1 Cu; H to 1 Al; I to 1 Al (×2)"}, "after": {"eV_against_the_top_on_the_structures_mesh": -0.17, "parting_Al1–I4_Å": 5.11, "bonded": "Al to 3 Al and 2 Cu; H to 1 Al; I to 1 Al; I to 2 Al"}}, "at_the_top": {"bonds_to_the_slab_Å": {"Al1–Al(s)": [2.5, 2.85], "Al1–Cu(s)": [2.99], "H2–Al(s)": [1.76], "I3–Al(s)": [2.83], "I4–Al(s)": [2.66]}, "own_bonds_Å": {"Al1–H2": 1.69, "Al1–I3": 2.72}, "bader_charge_e": -1.42, "bader_charges_e": {"Al1": 0.82, "H2": -0.84, "I3": -0.72, "I4": -0.69}, "work_function_eV": {"clean": 4.09, "with_it": 4.48}, "d_band_centre_of_the_bonded_atoms_when_clean_eV": -3.73, "largest_move_of_a_slab_atom_Å": 0.4, "wavenumbers_cm-1": "40i 29 32 37 55 95 112 187 292 556 1108 1488", "structure_Å": "Al1 0.00 0.00 1.77; H2 0.36 1.64 1.64; I3 -2.38 0.62 2.93; I4 3.21 -0.23 2.74; Cu(s) -0.78 0.09 -1.11; Al(s) 0.45 2.15 -0.05; Al(s) 0.60 -1.74 0.07; Al(s) -2.95 0.45 0.17; Al(s) 3.86 -0.01 0.17"}}, "notes": ["No barrier was sought between the gas and its adsorbed state."], "run_times": ["a search for a fragment's poses with the learned potential PET-MAD (119 atoms): 456 s on 16 vCPUs (AMD EPYC).", "a search for a step's saddles with the learned potential PET-MAD (119 atoms): 1,210 s on 16 vCPUs (AMD EPYC).", "rev-vdW-DF2 search for a saddle and its ends in our DFT code, with the learned potential PET-MAD choosing the steps (119 atoms): 1,474 s on 16 vCPUs (Intel Xeon).", "rev-vdW-DF2 relaxation of a slab in our DFT code (115 atoms): 109 s on 16 vCPUs (Intel Xeon).", "rev-vdW-DF2 single point on a slab in our DFT code, with a search for lower electronic states, 3 runs (115 to 119 atoms): 61 to 696 s each on 16 vCPUs (Intel Xeon).", "r²SCAN+rVV10 single point on a slab in our DFT code, with a search for lower electronic states, 2 runs (115 to 119 atoms): 170 to 171 s each on 16 vCPUs (AMD EPYC).", "optB88-vdW single point on a slab in our DFT code, with a search for lower electronic states, 2 runs (115 to 119 atoms): 134 to 266 s each on 16 vCPUs (Intel Xeon).", "RPBE single point on a slab in our DFT code, with a search for lower electronic states, 2 runs (115 to 119 atoms): 43 to 78 s each on 16 vCPUs (AMD EPYC, Intel Xeon).", "searches for saddles and their ends with a learned potential, and not DFT (119 atoms): 23 s on one shared H100.", "rev-vdW-DF2 force constants of an adsorbate by finite differences in our DFT code (119 atoms): 580 s on 16 vCPUs (Intel Xeon)."]}